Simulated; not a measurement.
{"formula": "Ba2(O2)F2", "space_group": "C2/m", "property": "electric field gradients and quadrupole couplings", "method": {"name": "r²SCAN", "program": "dft", "known_error": "In our tests on 74 crystals, 83 quadrupole couplings of various elements lay typically 10% from the measured ones, and within 25% four times in five, though small ones can be far off."}, "notes": ["The gradients are for atoms at rest. Vzz is the tensor's principal value of largest size. A coupling is the size of eQVzz/h, for the isotope's tabulated quadrupole moment Q (Stone, IAEA, INDC(NDS)-0833, 2021).", "The remaining notes are on the crystal's structure and ground state.", "The gap in r²SCAN is typically 20 to 30% too narrow, by our tests."], "caution": "Some of these results are doubtful; see the notes after them.", "structure": {"cell": {"a": 6.903, "b": 4.712, "c": 6.966, "beta": 93.76}, "sites": [["Ba", "4i", 0.1976, 0, 0.7599], ["O", "4g", 0, 0.342, 0], ["F", "4i", 0.1824, 0, 0.3742]], "relaxed_in": "r²SCAN", "starting_structure": "a calculated one from the Open Quantum Materials Database"}, "values": {"sites": {"Ba": {"Vzz_1e21_V_per_m2": 6.17, "asymmetry": 0.54, "isotope": "137Ba", "quadrupole_coupling_size_MHz": 35.2, "highest_NQR_line_MHz": 18.4}, "O": {"Vzz_1e21_V_per_m2": 29.7, "asymmetry": 0.1, "Vzz_axis": "along b (towards a neighbouring O)", "isotope": "17O", "quadrupole_coupling_size_MHz": 18.4, "highest_NQR_line_MHz": 5.51}, "F": {"Vzz_1e21_V_per_m2": 0.54, "asymmetry": 0.8}}}, "ground_state": {"method": "r²SCAN", "program": "dft", "energy_above_hull_meV_per_atom": 43, "magnetic_order": "none"}, "notes_on_the_results": {"notes": ["By Löwdin's projections, O's p orbital along the axis of Vzz holds 1.04 electrons, and the two across it 1.81 each on average. These counts move charge from anions to cations, so they compare only between sites with like neighbours, and to about 0.03 electron. In our tests such counts followed large changes of a gradient, but not always those of about 10%.", "Where the asymmetry is near 1, Vzz's sign and axis say little.", "The remaining notes are on the crystal's structure and ground state.", "Another structure of this formula, one from OQMD in space group C2/m too but with its atoms arranged differently, lies 25 meV per atom below the crystal."]}, "run_times": {"this_property": ["r²SCAN single point with electric field gradients (6 atoms, 360 k-points): 8 s on 4 vCPUs (AMD EPYC).", "r²SCAN single point (6 atoms, 360 k-points): 10 s on 4 vCPUs (AMD EPYC).", "Together these used 72 vCPU-seconds."]}}